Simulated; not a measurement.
{"formula": "Cu3Fe2(SeO3)6", "space_group": "P2_1/c", "property": "orbital make-up of the electronic states", "method": {"name": "r²SCAN+U (U = 3 eV on Cu and 2.5 eV on Fe), with Löwdin's projections of the states", "program": "our DFT code", "known_error": "In our tests on eleven compounds of Cr to Ni, VASP's U, which acts on other orbitals than our DFT code's, gave the d states 1 to 9 points more of the valence edge, in one made the lowest empty state another band's, and moved the d states' centre up by up to 0.4 eV and the anion's p down by up to 0.6 in the five where those were compared, while another choice of orbitals often changes a share by 10 to 60% of itself."}, "notes": ["Our DFT code projects the states on free atoms' orbitals, made orthogonal by Löwdin's method, and our own script averages over energy, so counts and shares are approximate.", "A shell's centre is the mean energy of the middle 80% of its filled states, over all its element's atoms, and its marks are the means around their 10% and 90% points. Its count includes its share of the bonds, so a formally empty shell has one too.", "What a shell has below the lowest energy that is counted, as in the 2s bands of N, O and F, is left out, so its count can be short.", "Energies are from the valence-band top, and states are counted down to −12 eV. A shell may have gaps between its marks, so its centre is a mean and needn't be a level. Weight in a distant band can pull a mark far out, and the centre too.", "The U lowers the filled states of the shell that it acts on and raises the empty ones, so these figures depend on its size.", "The shares of the highest filled and the lowest empty state are means over any states that are degenerate with them. Those within 0.3 eV can differ, since a flatter band nearby can outweigh that state.", "The rest of the states lies in shells that aren't named, such as most elements' outer s, or in no orbital, as between the atoms. Most metals' empty p shells aren't projected on, so their neighbours' counts and shares take in part of that weight.", "These states are calculated without spin–orbit coupling, which would split Se 4p.", "The remaining notes are on the crystal's structure and ground state.", "In our tests on ten oxides and oxychlorides of divalent Cu, the gap in r²SCAN with a U missed measured ones by 0.4 eV on average, and was from 1.0 too narrow to 0.4 too wide.", "r²SCAN+U can choose the wrong magnetic order, or give one to a crystal that really has none.", "Where Cu is beyond divalent, the gap and the moments can be false: r²SCAN with a U gave both to LaCuO₃, whose films are paramagnetic metals (Wang et al., arXiv:2504.07369, 2025)."], "caution": "The crystal's structure or ground state is in some doubt; see the notes after the results.", "structure": {"cell": {"a": 12.476, "b": 8.238, "c": 7.652, "beta": 96.08}, "sites": [["Cu", "2a", 0, 0, 0], ["Cu", "4e", 0.1193, 0.1244, 0.367], ["Fe", "4e", 0.3244, 0.5064, 0.1318], ["Se", "4e", 0.1045, 0.6878, 0.1853], ["Se", "4e", 0.2832, 0.0978, 0.0525], ["Se", "4e", 0.4561, 0.6992, 0.8589], ["O", "4e", -0.0019, 0.7328, 0.5434], ["O", "4e", 0.0173, 0.5368, 0.2451], ["O", "4e", 0.1759, 0.0347, 0.1531], ["O", "4e", 0.1724, 0.5935, 0.0352], ["O", "4e", 0.2475, 0.0138, 0.8534], ["O", "4e", 0.2479, 0.1995, 0.5077], ["O", "4e", 0.3688, 0.734, 0.1875], ["O", "4e", 0.3885, 0.5283, 0.9092], ["O", "4e", 0.4454, 0.1143, 0.7534]], "relaxed_in": "r²SCAN+U (U = 3 eV on Cu and 2.5 eV on Fe)", "starting_structure": "a measured one from the Crystallography Open Database"}, "values": {"filled_shells": {"Cu 3d": {"electrons_per_atom": 9.2, "centre_eV": -3.37, "lower_mark_eV": -5.6, "upper_mark_eV": -1.4}, "Fe 3d": {"electrons_per_atom": 5.6, "centre_eV": -5.71, "lower_mark_eV": -7.1, "upper_mark_eV": -1.8}, "Se 4p": {"electrons_per_atom": 2.1, "centre_eV": -4.9, "lower_mark_eV": -7.0, "upper_mark_eV": -1.3}, "O 2p": {"electrons_per_atom": 5.0, "centre_eV": -2.99, "lower_mark_eV": -6.8, "upper_mark_eV": -0.6}}, "shares_within_0.3_eV_of_the_valence_band_top_percent": {"O 2p": 72, "Se 4p": 8, "Cu 3d": 7, "Fe 3d": 4, "the rest": 10}, "shares_within_0.3_eV_of_the_conduction_band_bottom_percent": {"Cu 3d": 65, "O 2p": 24, "Se 4p": 4, "the rest": 6}, "shares_of_the_highest_filled_state_percent": {"O 2p": 73, "Se 4p": 9, "Cu 3d": 3, "Fe 3d": 2, "the rest": 12}, "shares_of_the_lowest_empty_state_percent": {"Cu 3d": 65, "O 2p": 24, "Se 4p": 5, "the rest": 6}}, "ground_state": {"method": "r²SCAN+U", "program": "our DFT code", "energy_above_hull_meV_per_atom": 0, "magnetic_order": "antiferromagnetic"}, "notes_on_the_results": {"notes": ["The remaining notes are on the crystal's structure and ground state.", "The electrons with a U may settle in several states, and this is the lowest that a search found in this cell."]}, "run_times": {"this_property": ["Our DFT code, r²SCAN+U single point with density of states (58 atoms, 36 k-points, 280-point k-mesh for the density of states, spin-polarised): 17 min on 16 vCPUs (AMD EPYC)."]}}